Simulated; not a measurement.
{"formula": "TiSnO4", "space_group": "I4_1md", "property": "Seebeck coefficient against doping and temperature", "of": {"carriers": "holes"}, "method": {"name": "Boltzmann equation at a constant relaxation time, on r²SCAN's bands with spin–orbit coupling", "program": "The DFT code and BoltzTraP2 26.3.1"}, "notes": ["BoltzTraP2 interpolated the bands from 75 k-points that symmetry leaves distinct, and misses further points near the edges by about 1 meV.", "Each mass is that of one parabolic band with as many holes and the same conductivity or Seebeck coefficient.", "The values without an axis are for grains of all orientations side by side.", "While one sign of carrier conducts, the coefficient depends on how the relaxation time changes with energy, and not on its length. The second set of values has scattering in proportion to the density of states, which in doped crystals missed measurements by more, nearly always falling short, and sometimes had the wrong sign.", "The highest power factor is sought among the dopings of 10¹⁷ to 10²¹ per cm³ that give the coefficient the carriers' own sign, and leave the Fermi level within 0.5 eV of the gap.", "Doping only moves the Fermi level in the static crystal's bands, which is crude at 10²¹ per cm³. Phonon drag and polarons are left out, and whether the crystal can be so doped or so heated isn't calculated.", "The remaining notes are on the crystal's structure and ground state.", "The gap in r²SCAN is typically 20 to 30% too narrow, by our tests."], "caution": "Some of these results are doubtful; see the notes after them.", "values": {"net_doping_per_cm3": [1e+18, 1e+19, 1e+20, 1e+21], "seebeck_coefficient_microvolt_per_K": {"300 K": [567, 370, 182, 53], "600 K": [657, 459, 265, 100], "900 K": [712, 514, 318, 141]}, "seebeck_coefficient_with_scattering_by_density_of_states_microvolt_per_K": {"300 K": [516, 320, 140, 27], "600 K": [605, 407, 215, 56], "900 K": [654, 456, 260, 84]}, "seebeck_coefficient_by_axis_microvolt_per_K": {"a": {"300 K": [566, 369, 181, 52], "600 K": [656, 458, 264, 99], "900 K": [710, 512, 316, 140]}, "c": {"300 K": [569, 372, 184, 54], "600 K": [660, 462, 267, 103], "900 K": [715, 517, 321, 145]}}, "conductivity_over_relaxation_time_1e18_per_ohm_m_s": {"300 K": [0.016, 0.16, 1.6, 14], "600 K": [0.015, 0.15, 1.5, 13], "900 K": [0.014, 0.14, 1.4, 13]}, "conductivity_over_relaxation_time_by_axis_1e18_per_ohm_m_s": {"a": {"300 K": [0.018, 0.18, 1.7, 16], "600 K": [0.017, 0.17, 1.6, 15], "900 K": [0.015, 0.15, 1.5, 14]}, "c": {"300 K": [0.012, 0.12, 1.2, 11], "600 K": [0.012, 0.12, 1.2, 11], "900 K": [0.011, 0.11, 1.1, 10]}}, "fermi_level_below_the_valence_band_top_eV": {"300 K": [-0.11, -0.04, 0.03, 0.19], "600 K": [-0.27, -0.15, -0.02, 0.18], "900 K": [-0.45, -0.27, -0.09, 0.15]}, "conductivity_mass_in_electron_masses": {"300 K": [1.8, 1.8, 1.8, 2.0], "600 K": [1.9, 1.9, 1.9, 2.1], "900 K": [2.0, 2.0, 2.0, 2.2]}, "seebeck_mass_in_electron_masses": {"300 K": [1.8, 1.8, 1.8, 1.8], "600 K": [1.8, 1.8, 1.8, 1.8], "900 K": [1.8, 1.8, 1.8, 1.9]}, "highest_power_factor_over_relaxation_time_1e10_W_per_m_K2_s": {"300 K": 5.5, "600 K": 14, "900 K": 25}, "doping_at_that_power_factor_per_cm3": {"300 K": 2e+20, "600 K": 5e+20, "900 K": 1e+21}, "seebeck_coefficient_at_that_power_factor_microvolt_per_K": {"300 K": 136, "600 K": 140, "900 K": 144}, "gap_of_these_bands_eV": 2.2}, "structure": {"cell": {"a": 6.618, "c": 6.177}, "sites": [["Ti", "4a", 0, 0, 0], ["Sn", "4a", 0, 0, 0.4978], ["O", "8b", 0, 0.1932, 0.7589], ["O", "8b", 0, 0.1965, 0.2363]], "relaxed_in": "r²SCAN", "starting_structure": "a calculated one from the Alexandria database"}, "ground_state": {"method": "r²SCAN", "program": "dft", "energy_above_hull_meV_per_atom": 49, "magnetic_order": "none"}, "notes_on_the_results": {"notes": ["The bands have a gap of 2.20 eV, against a gap of 2.20 eV without spin–orbit coupling.", "Within 0.3 eV of their top, the valence bands have maxima at Γ (one valley).", "The remaining notes are on the crystal's structure and ground state.", "Another structure of this formula, one from the Materials Project in space group Cmmm, lies 24 meV per atom below the crystal."], "on_the_method": {"known_error": "In our only tests with gaps over 1 eV in r²SCAN, on three oxides and TiCoSb, whose gaps reach 2.2 eV, it fell short of all 14 measured coefficients, typically by a third."}}, "run_times": {"this_property": ["r²SCAN+SOC single point with band energies, 3 runs (12 atoms, 4×4×4 k-mesh): from 10 s (bands at 16 k-points) to 14 s (bands at 47 k-points) on 16 vCPUs (AMD EPYC), summing to 36 s.", "BoltzTraP2, band interpolation and Boltzmann transport (12 atoms, 24 bands, 75 irreducible k-points): 13 s on 4 vCPUs (Intel Xeon).", "BoltzTraP2, band interpolation and search for valleys (12 atoms, 24 bands, 75 irreducible k-points): 2 s on 4 vCPUs (Intel Xeon).", "Together these used 11 vCPU-minutes."]}}